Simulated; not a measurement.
{"series": "Reductive elimination of H–Et from MH2Et, in the gas", "what_changes": "the central atom, M", "about": "These values are gathered from the members' own records, and the series may have further members that aren't given here. A pair of members is compared in the methods that have both. The methods disagree on it if two put it in opposite orders, each by more than any stated margin, and it's otherwise too close to tell if one is within that margin. Signs are counted likewise. A percentage is null where the mean size is within the margin. Agreement between methods doesn't show that they're right.", "quantities": [{"quantity": "the reaction's enthalpy at 298 K, in kJ/mol", "methods_and_checks": ["Single points, in Gaussian bases, on PBE0-D3(BJ) structures, with shared vibrational and spin–orbit terms. CCSD(T) is in a triple-zeta basis, with MP2's correction to quadruple zeta. A member may never have been made. The check that follows covers only the members that are marked as within it. On 16 measured enthalpies of reductive elimination (of H2, CH4, SiH4 or a halogen, mostly from groups 13 and 14), ωB97M-V is off by a mean of 11 kJ/mol (3.7%), and passes the marks that were set beforehand."], "members": [{"member": "BH2Et", "note": "The DFT code warned of BH in r²SCAN-D4 (unstable start), so that method's value is less sure.", "ωB97M-V": 353.6, "PBE0-D3(BJ)": 374.1, "r²SCAN-D4": 372.9, "ωB97M(2)": 355.8, "CCSD(T)": 332.1}, {"member": "AlH2Et", "ωB97M-V": 98.8, "PBE0-D3(BJ)": 106.8, "r²SCAN-D4": 120.9, "ωB97M(2)": 98.8, "CCSD(T)": 97.1}, {"member": "GaH2Et", "ωB97M-V": 37.4, "PBE0-D3(BJ)": 45.8, "r²SCAN-D4": 55.7, "ωB97M(2)": 43.4, "CCSD(T)": 37.3}, {"member": "InH2Et", "ωB97M-V": -25.7, "PBE0-D3(BJ)": -27.5, "r²SCAN-D4": -23.2, "ωB97M(2)": -29.9, "CCSD(T)": -39.3}, {"member": "PH2Et", "ωB97M-V": 200.2, "PBE0-D3(BJ)": 192.6, "r²SCAN-D4": 185.1, "ωB97M(2)": 194.0, "CCSD(T)": 184.9}, {"member": "AsH2Et", "ωB97M-V": 119.8, "PBE0-D3(BJ)": 126.1, "r²SCAN-D4": 122.1, "ωB97M(2)": 127.7, "CCSD(T)": 120.8}, {"member": "SbH2Et", "ωB97M-V": 61.8, "PBE0-D3(BJ)": 66.4, "r²SCAN-D4": 59.7, "ωB97M(2)": 66.8, "CCSD(T)": 62.2}, {"member": "BiH2Et", "note": "BiH has a degenerate ground state, whose spin–orbit lowering (about 30 kJ/mol to first order) is treated only roughly, and may be missed in part or wholly. Every method shares that error. Its own record has more doubts.", "ωB97M-V": -27.2, "PBE0-D3(BJ)": -20.2, "r²SCAN-D4": -27.6, "ωB97M(2)": -23.9, "CCSD(T)": -23.9}], "agreement": {"margin": 4.0, "all methods": {"on_each_member's_sign": {"agree": 8, "disagree": 0}, "on_each_pair's_order": {"agree": 25, "disagree": 1, "too_close_to_tell": 2}}, "PBE0-D3(BJ) against ωB97M-V": {"on_each_member's_sign": {"agree": 8, "disagree": 0}, "on_each_pair's_order": {"agree": 27, "disagree": 0, "too_close_to_tell": 1}, "mean_difference": 5.68, "mean_absolute_difference_as_percent_of_the_mean_size": 6.9, "mean_absolute_difference_in_changes_between_members_as_percent_of_their_mean_size": 6.3}, "r²SCAN-D4 against ωB97M-V": {"on_each_member's_sign": {"agree": 8, "disagree": 0}, "on_each_pair's_order": {"agree": 25, "disagree": 0, "too_close_to_tell": 3}, "mean_difference": 5.86, "mean_absolute_difference_as_percent_of_the_mean_size": 8.9, "mean_absolute_difference_in_changes_between_members_as_percent_of_their_mean_size": 10.4}, "ωB97M(2) against ωB97M-V": {"on_each_member's_sign": {"agree": 8, "disagree": 0}, "on_each_pair's_order": {"agree": 27, "disagree": 0, "too_close_to_tell": 1}, "mean_difference": 1.75, "mean_absolute_difference_as_percent_of_the_mean_size": 3.8, "mean_absolute_difference_in_changes_between_members_as_percent_of_their_mean_size": 4.1}, "CCSD(T) against ωB97M-V": {"on_each_member's_sign": {"agree": 8, "disagree": 0}, "on_each_pair's_order": {"agree": 27, "disagree": 0, "too_close_to_tell": 1}, "mean_difference": -5.94, "mean_absolute_difference_as_percent_of_the_mean_size": 6.2, "mean_absolute_difference_in_changes_between_members_as_percent_of_their_mean_size": 7.3}}}, {"quantity": "the saddle point's enthalpy over the separate reactants at 298 K, in kJ/mol", "methods_and_checks": ["Single points, in Gaussian bases, on PBE0-D3(BJ) structures, with shared vibrational and spin–orbit terms. CCSD(T) is in a triple-zeta basis, with MP2's correction to quadruple zeta. A member may never have been made. The check that follows covers only the members that are marked as within it. A check on 9 measured activation energies (of β-hydride elimination from alkyls of B, Al and Ga, and of the decay of SiH4, Si2H6 and GeH4) missed its marks, as only 5 gave a saddle in PBE0. With ωB97M-V added for such saddles, 9 of the same cases give one, and ωB97M-V is off by a mean of 10 kJ/mol (6.3%), and most on Si2H6, whose saddle lies under its products. Its changes between like molecules are 83% off, and too few are clear for a verdict."], "members": [{"member": "AlH2Et", "ωB97M-V": 251.4, "PBE0-D3(BJ)": 226.6, "r²SCAN-D4": 215.1, "ωB97M(2)": 254.9, "CCSD(T)": 244.7}, {"member": "GaH2Et", "ωB97M-V": 237.7, "PBE0-D3(BJ)": 217.1, "r²SCAN-D4": 200.3, "ωB97M(2)": 237.5, "CCSD(T)": 221.4}, {"member": "InH2Et", "ωB97M-V": 243.9, "PBE0-D3(BJ)": 221.7, "r²SCAN-D4": 207.9, "ωB97M(2)": 240.2, "CCSD(T)": 220.9}, {"member": "AsH2Et", "note": "The saddle is a singlet, and leads to products of that spin or to their complex. Reaching the triplet product needs a change of spin, and a saddle in that spin may lie lower.", "ωB97M-V": 198.4, "PBE0-D3(BJ)": 198.5, "r²SCAN-D4": 198.8, "ωB97M(2)": 202.7, "CCSD(T)": 202.4}, {"member": "SbH2Et", "note": "The saddle is a singlet, and leads to products of that spin or to their complex. Reaching the triplet product needs a change of spin, and a saddle in that spin may lie lower.", "ωB97M-V": 179.5, "PBE0-D3(BJ)": 172.6, "r²SCAN-D4": 169.4, "ωB97M(2)": 180.0, "CCSD(T)": 177.5}, {"member": "BiH2Et", "note": "The saddle is a singlet, and leads to products of that spin or to their complex. Reaching the triplet product needs a change of spin, and a saddle in that spin may lie lower. BiH has a degenerate ground state, whose spin–orbit lowering (about 30 kJ/mol to first order) is treated only roughly, and may be missed in part or wholly. Every method shares that error. Its own record has more doubts.", "ωB97M-V": 148.4, "PBE0-D3(BJ)": 142.3, "r²SCAN-D4": 140.2, "ωB97M(2)": 147.7, "CCSD(T)": 145.5}], "agreement": {"margin": 4.0, "all methods": {"on_each_member's_sign": {"agree": 6, "disagree": 0}, "on_each_pair's_order": {"agree": 13, "disagree": 0, "too_close_to_tell": 2}}, "PBE0-D3(BJ) against ωB97M-V": {"on_each_member's_sign": {"agree": 6, "disagree": 0}, "on_each_pair's_order": {"agree": 15, "disagree": 0}, "mean_difference": -13.4, "mean_absolute_difference_as_percent_of_the_mean_size": 6.4, "mean_absolute_difference_in_changes_between_members_as_percent_of_their_mean_size": 24.9}, "r²SCAN-D4 against ωB97M-V": {"on_each_member's_sign": {"agree": 6, "disagree": 0}, "on_each_pair's_order": {"agree": 14, "disagree": 0, "too_close_to_tell": 1}, "mean_difference": -21.3, "mean_absolute_difference_as_percent_of_the_mean_size": 10.2, "mean_absolute_difference_in_changes_between_members_as_percent_of_their_mean_size": 40.0}, "ωB97M(2) against ωB97M-V": {"on_each_member's_sign": {"agree": 6, "disagree": 0}, "on_each_pair's_order": {"agree": 14, "disagree": 0, "too_close_to_tell": 1}, "mean_difference": 0.617, "mean_absolute_difference_as_percent_of_the_mean_size": 1.0, "mean_absolute_difference_in_changes_between_members_as_percent_of_their_mean_size": 7.1}, "CCSD(T) against ωB97M-V": {"on_each_member's_sign": {"agree": 6, "disagree": 0}, "on_each_pair's_order": {"agree": 14, "disagree": 0, "too_close_to_tell": 1}, "mean_difference": -7.82, "mean_absolute_difference_as_percent_of_the_mean_size": 4.4, "mean_absolute_difference_in_changes_between_members_as_percent_of_their_mean_size": 24.3}}}]}